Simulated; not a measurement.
{"formula": "La3CrWO6S3", "space_group": "P6_3/m", "property": "electronic permittivity and Born charges", "method": {"name": "HSE06 perturbation theory, with the ions held, on the structure from r²SCAN, in its magnetic order", "program": "dft", "known_error": "In our tests of HSE06 on 15 magnetic insulators, beside four in which it gave no value or didn't finish, the electronic permittivity was typically 6% from the measured one, and no crystal's mean error was much over 10%, except in two compounds of Eu, whose values were 20 and 51% too high."}, "notes": ["The indices and the reflectance, at normal incidence, hold well below the gap and above the vibrations, and the polarisability is by Clausius and Mossotti's relation. A single permittivity is a mean over directions, and the single index and the reflectance follow from the mean electronic permittivity. The principal indices are listed lowest first, and the birefringence is their spread.", "Tensors have x along a and y in the plane of a and b, and a Born tensor is that of the atom at its site's listed position, with a row for each direction of the field.", "The structure's stability wasn't tested in HSE06.", "The values leave out spin–orbit coupling.", "The remaining notes are on the crystal's structure and ground state.", "r²SCAN can choose the wrong magnetic order, or give one to a crystal that really has none."], "caution": "Some of these results are doubtful; see the notes after them.", "values": {"electronic_permittivity": 5.74, "refractive_index": 2.4, "principal_refractive_indices": [2.332, 2.332, 2.52], "birefringence": 0.188, "reflectance_below_the_gap": 0.169, "electronic_polarisability_Å3_per_formula_unit": 31.4, "electronic_permittivity_tensor": [[5.44, 0, 0], [0, 5.44, 0], [0, 0, 6.35]], "born_charges_e": [{"site": "La", "mean": 4.57, "tensor": [[5.13, 0.36, 0], [0.59, 4.12, 0], [0, 0, 4.46]]}, {"site": "Cr", "mean": 2.1, "tensor": [[1.58, 0, 0], [0, 1.58, 0], [0, 0, 3.15]]}, {"site": "W", "mean": 6.63, "tensor": [[5.87, 0.17, 0], [-0.17, 5.87, 0], [0, 0, 8.14]]}, {"site": "O", "mean": -2.71, "tensor": [[-2.38, -0.33, -0.65], [-0.41, -2.86, -0.35], [-0.87, -0.38, -2.88]]}, {"site": "S", "mean": -2.07, "tensor": [[-1.81, 0.32, 0], [0.36, -1.93, 0], [0, 0, -2.46]]}]}, "structure": {"cell": {"a": 9.455, "c": 5.553}, "sites": [["La", "6h", 0.4081, 0.0889, 0.25], ["Cr", "2b", 0, 0, 0], ["W", "2c", "1/3", "2/3", 0.25], ["O", "12i", 0.1631, 0.5284, 0.0265], ["S", "6h", 0.0442, 0.8199, 0.25]], "relaxed_in": "r²SCAN", "starting_structure": "a calculated one from the Materials Project"}, "ground_state": {"method": "r²SCAN", "program": "dft", "energy_above_hull_meV_per_atom": 0, "magnetic_order": "antiferromagnetic"}, "notes_on_the_results": {"notes": ["The field's k-mesh was a little too coarse. So HSE06's response is corrected by half of the change that PBEsol+U shows from that mesh to a converged one, since HSE06's electronic permittivity changed by about that share in our tests. Uncorrected, the mean electronic permittivity is 5.70.", "The remaining notes are on the crystal's structure and ground state.", "Without a U, the gap in r²SCAN of a compound with moments on an open d shell can be several times too narrow."]}, "run_times": {"this_property": ["HSE06 single point (28 atoms, 16 k-points, spin-polarised): 76 s on 16 vCPUs (AMD EPYC).", "HSE06 DFPT permittivity and Born charges with their ground state (28 atoms, 16 k-points, spin-polarised): 28 min on 32 vCPUs (AMD EPYC).", "PBEsol+U single point (28 atoms, 36 k-points, spin-polarised): 26 s on 4 vCPUs (AMD EPYC).", "PBEsol+U single point (28 atoms, 112 k-points, spin-polarised): 21 s on 16 vCPUs (AMD EPYC).", "PBEsol+U single point with band energies, 2 runs (28 atoms, 112 k-points, spin-polarised): 35 s (bands at 35 k-points) and 39 s (bands at 59 k-points) on 16 vCPUs (AMD EPYC).", "PBEsol+U DFPT permittivity and Born charges with their ground state (28 atoms, 16 k-points, spin-polarised): 4.2 min on 16 vCPUs (AMD EPYC).", "PBEsol+U DFPT permittivity and Born charges with their ground state (28 atoms, 45 k-points, 288-point k-mesh for the field's response in a reduced basis, spin-polarised): 11 min on 32 vCPUs (Intel Xeon).", "Together these used 23 vCPU-hours."]}}